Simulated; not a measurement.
{"formula": "CaPt6B4", "space_group": "P-3m1", "property": "relaxed structure and formation energy", "method": {"name": "r²SCAN", "program": "our DFT code", "known_error": "On alloys and other crystals with few anions or none in our tests, it missed measured formation enthalpies by 0.05 eV per atom and volumes by 1.5% on average. Its competing phases and elements may have used any of our builds. Put on one zero, their energies agreed within 0.13 meV per atom in nine of ten, but about one magnetic run in fifty ended in another state."}, "notes": ["A learned potential took the relaxation's first steps, and DFT finished it. No distortion of lower symmetry was looked for, except any that an order of spins or orbitals brings, so the crystal may be unstable against one.", "The values with spin–orbit coupling rest on a further run, with no atom moved. All the others leave it out. In our tests on six compounds, our DFT code and VASP differed by 0.01 eV per atom on average in the coupling's effect on the formation energy.", "The hull is built from a list of measured and predicted phases of these elements, in the same method. Most of those were relaxed by a learned potential and then loosely by DFT, which in a few left the potential's cell as it was.", "In our tests the cohesive energies of 22 transition metals missed by 0.4 eV per atom on average, and a compound carries its elements' errors in proportion.", "The states at the Fermi level are averaged over about 0.1 eV.", "A label such as B1 counts that element's sites, in the structure's order.", "The formation energy is relative to fcc Ca, fcc Pt and α-rhombohedral B.", "Our list of phases has no other structure of this formula, so none was compared.", "The relaxed crystal is itself among the listed phases, one from the Materials Project."], "values": {"formation_energy_eV_per_atom": -0.446, "energy_above_hull_meV_per_atom": 84, "cohesive_energy_eV_per_atom": 5.99, "band_gap_eV": 0.0, "states_at_fermi_level_per_eV_per_atom": 0.28, "unenhanced_sommerfeld_coefficient_mJ_per_K2_per_mol_of_atoms": 0.66, "density_g_per_cm3": 12.23, "volume_Å3_per_atom": 15.48, "magnetic_order": "none", "formation_energy_with_spin_orbit_eV_per_atom": -0.42, "band_gap_with_spin_orbit_eV": 0.0, "states_at_fermi_level_with_spin_orbit_per_eV_per_atom": 0.32, "dimensions_of_bonding": 3, "is_polar": false, "nearest_neighbours_Å": {"B–B": 1.9, "Pt–B": 2.15, "Ca–Pt": 3.33}, "neighbours": {"Ca": "12 Pt at 3.33 Å", "Pt": "4 B at 2.15 to 2.33 Å, 4 Pt (1 at 2.67, 1 at 2.68 and 2 at 2.74 Å) and 2 Ca at 3.33 Å", "B1": "1 B at 1.90 Å and 6 Pt (3 at 2.16 and 3 at 2.32 Å)", "B2": "1 B at 1.90 Å and 6 Pt (3 at 2.15 and 3 at 2.33 Å)"}, "lowest_mixture_of_other_formulas": [{"formula": "Ca2Pt12B5", "space_group": "Pmm2", "share_of_atoms": 0.664, "formation_energy_eV_per_atom": -0.612, "structure_is_from": "our own calculations"}, {"formula": "Pt2B", "space_group": "Pnnm", "share_of_atoms": 0.189, "formation_energy_eV_per_atom": -0.285, "structure_is_by_analogy": true}, {"formula": "CaB6", "space_group": "Pm-3m", "share_of_atoms": 0.147, "formation_energy_eV_per_atom": -0.477, "structure_is_from": "the Materials Project"}], "energy_above_that_mixture_meV_per_atom": 84}, "structure": {"cell": {"a": 6.09, "c": 5.302}, "sites": [["Ca", "1a", 0, 0, 0], ["Pt", "6i", 0.4833, 0.5167, 0.2504], ["B", "2d", "1/3", "2/3", 0.5694], ["B", "2d", "1/3", "2/3", 0.9283]], "relaxed_in": "r²SCAN", "before_relaxation": {"source": "a calculated one from the Materials Project", "space_group": "P-3m1", "cell": {"a": 6.115, "c": 5.283}, "sites": [["Ca", "1a", 0, 0, 0], ["Pt", "6i", 0.4823, 0.5177, 0.2503], ["B", "2d", "1/3", "2/3", 0.5729], ["B", "2d", "1/3", "2/3", 0.9248]]}}, "notes_on_the_results": {"notes": ["No lower state came from starting with parallel spins."]}, "run_times": {"relaxation_and_ground_state": ["Our DFT code, r²SCAN single point, 5 runs (11 atoms): from 8 s (243 k-points, light settings) to 23 s (640 k-points) on 4 vCPUs (Intel Xeon), summing to 74 s.", "Our DFT code, r²SCAN relaxation, 2 runs (11 atoms): 20 s (252 k-points, 7 steps) and 25 s (640 k-points, 5 steps) on 4 vCPUs.", "Our DFT code, r²SCAN single point with band energies (11 atoms, 384 k-points, bands at 162 k-points): 23 s on 4 vCPUs (AMD EPYC 9R45).", "Our DFT code, r²SCAN single point with density of states (11 atoms, 150 k-points, 1,200-point k-mesh for the density of states): 27 s on 4 vCPUs (Intel Xeon Platinum 8175M).", "Our DFT code, r²SCAN+SOC single point with density of states (11 atoms, 150 k-points, 1,200-point k-mesh for the density of states): 48 s on 4 vCPUs (AMD EPYC 9R45).", "Together these used 14 vCPU-minutes."]}}